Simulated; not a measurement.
{"formula": "Fr2NiF4", "space_group": "I4/mmm", "property": "altermagnetism and spin splitting", "method": {"name": "r²SCAN+U (U = 2.4 eV on Ni)", "program": "dft", "known_error": "Its classing of a given order agreed with a second analysis for all 137 antiferromagnets in our tests, so it is as sure as the calculated order and structure."}, "notes": ["In the calculated order, spins are opposed in all of the Ni–Ni pairs at 4.26 Å and in none at 6.02 Å. The real crystal's pattern can be another.", "The values leave out spin–orbit coupling.", "The remaining notes are on the crystal's structure and ground state.", "Nearly all the compounds of Fr from which the hull is built are copies of like elements' compounds, so a missing competing phase is likelier than usual.", "In our tests on five chlorides and bromides, the gap in r²SCAN with a U was up to 1.5 eV too narrow. We have tested no fluoride, whose gap may be several eV too narrow.", "r²SCAN+U can choose the wrong magnetic order, or give one to a crystal that really has none."], "structure": {"cell": {"a": 4.257, "c": 15.151}, "sites": [["Fr", "4e", 0, 0, 0.3519], ["Ni", "2a", 0, 0, 0], ["F", "4c", 0, 0.5, 0], ["F", "4e", 0, 0, 0.1298]], "relaxed_in": "r²SCAN+U (U = 2.4 eV on Ni)", "starting_structure": "a guess, made by putting other elements into another crystal's structure, with its cell estimated from like compounds, by learned potentials and a fit to DFT's volumes"}, "values": {"is_altermagnet": false, "largest_spin_moment_within_a_sphere_μB": 1.73}, "ground_state": {"method": "r²SCAN+U", "program": "dft", "energy_above_hull_meV_per_atom": 9, "magnetic_order": "antiferromagnetic"}, "notes_on_the_results": {"notes": ["It isn't an altermagnet, since a translation takes one spin's atoms to the other's, which makes the two spins' bands the same at every k-point. None of the orders that were searched is one."]}}